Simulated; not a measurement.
{"property": "hyperfine couplings of a paramagnetic defect, as ESR and ENDOR would see them", "host": "monoclinic HfO₂", "formula": "HfO2", "defect": "Co on a site of Hf", "symbol": "Co_Hf", "charge": 2, "spin_S": "3/2", "method": "Every coupling is calculated by DFT, and not measured, in the plane-wave PAW program VASP 6.6.1 (a patched build), with the tensors as in Szász, Hornos, Marsman and Gali (Phys. Rev. B 88, 075202). Each is under its method's name: the screened hybrid HSE06; DD-PBE0, an unscreened hybrid with a share of 1/ε∞ = 0.22 of exact exchange (with ε∞ from r²SCAN in our DFT code); the meta-GGA r²SCAN; or the GGA PBEsol. With less exact exchange a trapped carrier tends to spread further. The cell has 144 sites, on r²SCAN's lattice from our DFT code, with the Γ point alone, a cutoff of 400 eV and the PAW files Co_pv, Hf_sv and O. The starting structure and the spin came from an earlier search over sites, shapes and spins, in r²SCAN and HSE06 in our DFT code. HSE06 relaxed it at that spin, aiming at forces under 0.05 eV/Å. Each method was then made self-consistent at that one structure and spin, from HSE06's orbitals. The contact term includes VASP's perturbative term for the core's polarisation at Co and O, which VASP finds with a GGA's potential in every method. It leaves out the frozen core's polarisation at Hf. No quadrupole coupling is given for Hf, as the field gradient there depends too much on the PAW file or on spin–orbit coupling. No zero-field splitting is given, since this method can't give one for spins on heavier atoms or on separate anions. The calculation is scalar-relativistic, with no spin–orbit coupling, and so has no g shift and no orbital term. It has no vibrations either. Nuclear spins, moments and abundances are from EasySpin's table, after Stone (IAEA INDC(NDS)-0658 and 0650).", "lab_check": "For transition-metal guests' own nuclei, the method missed its check against 28 measured couplings: HSE06's median error in a coupling's size was 39%, with 8 within 30%. DD-PBE0's was 39%, r²SCAN's 51% and PBEsol's 48%. Even the 16 d³ and d⁵ ions of V to Fe, which have little orbital moment, were all too small in size in HSE06, by 30 to 57%. The 5 d⁷ and d⁸ ions of Co, Ni and Cu, whose orbital term is left out, were all too large, by 15 to 216%. For nuclei other than transition-metal guests' own, the method passed its check against 73 measured couplings of 45 centres: HSE06's median error in a coupling's size was 7%, with 65 within 30%. DD-PBE0's was 7%, r²SCAN's 10% and PBEsol's 19%. HSE06's median error in 16 measured quadrupole couplings' sizes was 8%, and 58 of 71 centres had the point group of their source's model. Signs weren't checked, and many of the measured values were read from abstracts or from others' tables. Another 8 measured centres have no finished calculation.", "known_error": "In tests in HSE06 on a few centres, the largest coupling of the atom with the most spin changed by up to 7% in a cell twice as large (5 centres, in SiC, AlN, Si₃N₄ and HfO₂), by up to 3% with a higher cutoff and finer grids (9 centres), and by under 1% when relaxed further (10). In the first two of those tests, weaker couplings changed by up to 11% and 6%. All of those were at the Γ point. For five more centres in smaller cells of InGaZnO₄, In₂O₃ and ZnO, three of them at a mean-value point, the higher cutoff and finer grids changed none by over 4%. In narrower gaps the spin reaches further, and the errors are larger: for Se⁺ in Si, in PBEsol, 512 sites on a mesh changed the nearest Si's coupling by about 20%, and a weaker one by over a factor of two. Each PAW file was tested on a few small radicals or free ions, against all-electron X2C in PySCF in the same functional, with the coupling's operator by our own code. Each isotope below has VASP's error in a for the worst test with s-like spin, and for the worst with pure p or d spin, whose a comes from polarisation alone, where there was such a test. Those errors are percentages of the all-electron HSE06 value, and a positive one lies on the side away from zero. With p or d spin, much of r²SCAN's and PBEsol's difference from HSE06 in a is this error in the core's treatment, so b and the atoms' spins compare the functionals more fairly. The field gradients weren't tested in that way. Quadrupole couplings of B, Zn, Ga, Ge and In may be somewhat off. Searching 47 defects again, with three times the random moves, found a state that was over 0.1 eV lower at 5 of their 154 stable charges (3%), all in oxides.", "definitions": "Couplings are for H = S·A·I, with the state's whole spin S, and include the sign of the isotope's magnetic moment. The isotropic part a is the contact term. The axial part b is half of the dipolar principal value of largest size, so an axial tensor has a + 2b along its axis and a − b across it. At g = 2, 28.0 MHz splits a line by 1 mT. Vzz is the electric field gradient's principal value of largest size, and η is |Vxx − Vyy|/|Vzz|. In the methods other than HSE06, b and Vzz are from the principal values whose axes lie nearest to HSE06's. An atom's spin is the net spin, in electrons, of all the space that is nearer to it than to any other atom, so a vacancy's is shared among its neighbours. The parts by angular momentum are those within its PAW sphere, which misses much of a diffuse orbital and can take in some of a neighbour's. Places are in Å from the defect's middle. They and the axes are in the Cartesian frame of the primitive cell below. A small v is a vacancy.", "notes": ["The search met a lower state, at this charge or another, in which the host had rearranged further or another defect had formed. That state wasn't taken as a start.", "Another state, with S = 5/2, was relaxed too, and in HSE06 lies 0.01 eV above this one, which is too close to tell which is the ground state.", "In PBEsol the spin on its main atom has another shape than in HSE06, so the electronic state there is probably another one.", "Spin lies in the d shell of Co. Except in high-spin d⁵ and octahedral d³, the missing orbital term can change its couplings by up to a factor of three, or even their sign."], "structure_in_HSE06": {"in_words": "One Co lies 0.35 Å from a 7-fold site of Hf, with 6 O at 1.84 to 1.97 Å.", "atoms_as_element_x_y_z_spin": ["Co 0.00 0.00 0.00 1.09", "O 1.61 -0.89 0.02 0.02", "O 0.70 0.80 1.54 -0.04", "O -1.00 -1.33 0.92 -0.07", "O -0.72 -0.93 -1.53 0.12", "O -1.46 1.18 0.53 0.03", "O 0.95 1.42 -0.98 0.90", "O -1.36 1.40 -2.15 0.77"]}, "spin_on_all_atoms_by_element": {"HSE06": {"Co": 1.09, "Hf": -0.04, "O": 1.95}, "DD-PBE0": {"Co": 1.05, "Hf": -0.04, "O": 1.99}, "r²SCAN": {"Co": 0.97, "Hf": -0.05, "O": 2.07}, "PBEsol": {"Co": 1.11, "Hf": -0.03, "O": 1.92}}, "isotopes": {"⁵⁹Co": {"I": "7/2", "γ/2π_MHz/T": 10.077, "Q_barn": 0.42, "natural_abundance_percent": 100.0, "tests_on_radicals": {"with pure d spin": {"all_electron_a_in_HSE06_MHz": -307, "VASP's_error_percent": {"HSE06": 6, "r²SCAN": 34, "PBEsol": 7}}}}, "¹⁷O": {"I": "5/2", "γ/2π_MHz/T": -5.774, "Q_barn": -0.0256, "natural_abundance_percent": 0.038, "tests_on_radicals": {"with s-like spin": {"all_electron_a_in_HSE06_MHz": -275, "VASP's_error_percent": {"HSE06": 3, "r²SCAN": 15, "PBEsol": 6}}, "with pure p spin": {"all_electron_a_in_HSE06_MHz": -58.8, "VASP's_error_percent": {"HSE06": 5, "r²SCAN": 69, "PBEsol": 19}}, "VASP's_error_in_b_in_HSE06_percent": 2}}, "¹⁷⁷Hf": {"I": "7/2", "γ/2π_MHz/T": 1.728, "Q_barn": 3.37, "natural_abundance_percent": 18.6, "tests_on_radicals": {"with pure d spin": "none", "with s-like spin": {"all_electron_a_in_HSE06_MHz": 511, "VASP's_error_percent": {"HSE06": 10, "r²SCAN": 10, "PBEsol": 12}}, "VASP's_error_in_b_in_HSE06_percent": -7}}}, "about_the_shells": "No symmetry was imposed on the runs. The approximate point group has those of the crystal's operations that keep the nearby atoms within 0.07 Å (0.2 Å in a flexible network, if its bonds match), and the main spins and their couplings within 15%, in HSE06 or on a mesh if one was run. Spins and tensors are averaged over it, since the supercell and its k-point often have less symmetry than the defect. Where they split like nuclei by more than that, the group found is too low. A shell is the nuclei of one element that lie about as far from the defect's middle and whose principal values match within about 5% of the largest, by symmetry or by chance. Its values are their mean, and its place, neighbours and axis are those of one of them. Only the defect's own atoms, those with the most spin and the most strongly coupled are given, and none that lies nearly as close to the defect's image in the next cell. The values are for one frozen structure, whose spin can be gathered on fewer atoms than ESR finds. A real centre that hops or tunnels between like distortions shows their average, and one on another of the host's sites may differ.", "approximate_point_group": "C1", "shells": [{"nucleus": "⁵⁹Co", "count": 1, "role": "the defect's own and the one with the most spin in HSE06", "place_Å": "0.00 0.00 0.00", "neighbours": "6 O at 1.84 to 1.97 Å", "spin_on_each_atom": {"HSE06": 1.09, "DD-PBE0": 1.055, "r²SCAN": 0.975, "PBEsol": 1.108}, "spin_in_its_sphere_in_HSE06": {"s": 0.003, "p": 0.008, "d": 1.067}, "isotropic_a_MHz": {"HSE06": -51.4, "DD-PBE0": -52.2, "r²SCAN": -51.6, "PBEsol": -63.2}, "core's_part_of_a_in_HSE06_MHz": -95.1, "axial_b_MHz": {"HSE06": -64.5, "DD-PBE0": -62.8, "r²SCAN": -46.8, "PBEsol": 25.5}, "principal_values_in_HSE06_MHz": [-180, 13.7, 12.3], "axis_of_b_in_HSE06": "0.48 0.68 -0.56", "quadrupole_coupling_eQVzz/h_MHz": {"HSE06": -151, "DD-PBE0": -149, "r²SCAN": -126, "PBEsol": 82.8}, "η_in_HSE06": 0.09}, {"nucleus": "¹⁷O", "count": 1, "place_Å": "0.95 1.42 -0.98", "from_the_nearest_atom_with_the_most_spin_Å": 1.97, "neighbours": "1 Co at 1.97 Å and 2 Hf at 2.30 to 2.44 Å", "spin_on_each_atom": {"HSE06": 0.905, "DD-PBE0": 0.893, "r²SCAN": 0.797, "PBEsol": 0.565}, "spin_in_its_sphere_in_HSE06": {"s": 0.014, "p": 0.726}, "isotropic_a_MHz": {"HSE06": -21.4, "DD-PBE0": -20.5, "r²SCAN": -35.1, "PBEsol": -8.95}, "core's_part_of_a_in_HSE06_MHz": 38.6, "axial_b_MHz": {"HSE06": -43.1, "DD-PBE0": -42.6, "r²SCAN": -37.1, "PBEsol": -18.9}, "principal_values_in_HSE06_MHz": [-108, 24.1, 19.3], "axis_of_b_in_HSE06": "-0.49 0.68 0.55", "quadrupole_coupling_eQVzz/h_MHz": {"HSE06": -13.1, "DD-PBE0": -12.8, "r²SCAN": -10.2, "PBEsol": -1.48}, "η_in_HSE06": 0.54}, {"nucleus": "¹⁷O", "count": 1, "place_Å": "-1.36 1.40 -2.15", "from_the_nearest_atom_with_the_most_spin_Å": 2.9, "neighbours": "3 Hf at 2.13 to 2.20 Å", "spin_on_each_atom": {"HSE06": 0.767, "DD-PBE0": 0.751, "r²SCAN": 0.678, "PBEsol": 0.513}, "spin_in_its_sphere_in_HSE06": {"s": 0.012, "p": 0.637}, "isotropic_a_MHz": {"HSE06": -16.7, "DD-PBE0": -15.8, "r²SCAN": -29.2, "PBEsol": -7.75}, "core's_part_of_a_in_HSE06_MHz": 34.0, "axial_b_MHz": {"HSE06": -39.8, "DD-PBE0": -39.1, "r²SCAN": -35.6, "PBEsol": -25.9}, "principal_values_in_HSE06_MHz": [-96.3, 23.4, 22.9], "axis_of_b_in_HSE06": "0.49 -0.58 0.65", "quadrupole_coupling_eQVzz/h_MHz": {"HSE06": -12.6, "DD-PBE0": -12.3, "r²SCAN": -10.6, "PBEsol": -6.71}, "η_in_HSE06": 0.04}, {"nucleus": "¹⁷O", "count": 1, "place_Å": "-0.72 -0.93 -1.53", "from_the_nearest_atom_with_the_most_spin_Å": 1.93, "neighbours": "1 Co at 1.93 Å and 3 Hf at 2.22 to 2.67 Å", "spin_on_each_atom": {"HSE06": 0.123, "DD-PBE0": 0.134, "r²SCAN": 0.176, "PBEsol": 0.2}, "spin_in_its_sphere_in_HSE06": {"s": 0.004, "p": 0.105}, "isotropic_a_MHz": {"HSE06": -8.31, "DD-PBE0": -7.86, "r²SCAN": -10.8, "PBEsol": -5.96}, "core's_part_of_a_in_HSE06_MHz": 5.85, "axial_b_MHz": {"HSE06": -7.3, "DD-PBE0": -7.53, "r²SCAN": -7.28, "PBEsol": -6.34}, "principal_values_in_HSE06_MHz": [-22.9, -3.83, 1.82], "axis_of_b_in_HSE06": "-0.51 0.84 -0.18", "quadrupole_coupling_eQVzz/h_MHz": {"HSE06": -4.68, "DD-PBE0": -4.55, "r²SCAN": -4.03, "PBEsol": -3.75}, "η_in_HSE06": 0.78}, {"nucleus": "¹⁷O", "count": 1, "place_Å": "-2.94 3.40 -2.62", "from_the_nearest_atom_with_the_most_spin_Å": 5.2, "neighbours": "3 Hf at 2.06 to 2.12 Å", "spin_on_each_atom": {"HSE06": 0.088, "DD-PBE0": 0.093, "r²SCAN": 0.107, "PBEsol": 0.099}, "spin_in_its_sphere_in_HSE06": {"s": 0.002, "p": 0.078}, "isotropic_a_MHz": {"HSE06": -4.48, "DD-PBE0": -4.28, "r²SCAN": -6.01, "PBEsol": -2.77}, "core's_part_of_a_in_HSE06_MHz": 4.25, "axial_b_MHz": {"HSE06": -5.06, "DD-PBE0": -5.3, "r²SCAN": -5.84, "PBEsol": -5.02}, "principal_values_in_HSE06_MHz": [-14.6, 0.67, 0.48], "axis_of_b_in_HSE06": "-0.64 0.76 0.04", "quadrupole_coupling_eQVzz/h_MHz": {"HSE06": -0.71, "DD-PBE0": -0.8, "r²SCAN": -0.98, "PBEsol": -0.82}, "η_in_HSE06": 0.83}, {"nucleus": "¹⁷O", "count": 1, "place_Å": "-1.00 -1.33 0.92", "from_the_nearest_atom_with_the_most_spin_Å": 1.9, "neighbours": "1 Co at 1.90 Å and 3 Hf at 2.17 to 2.29 Å", "spin_on_each_atom": {"HSE06": -0.073, "DD-PBE0": -0.067, "r²SCAN": -0.043, "PBEsol": 0.013}, "spin_in_its_sphere_in_HSE06": {"s": -0.002, "p": -0.063}, "isotropic_a_MHz": {"HSE06": 2.94, "DD-PBE0": 2.46, "r²SCAN": 2.19, "PBEsol": -0.49}, "core's_part_of_a_in_HSE06_MHz": -3.4, "axial_b_MHz": {"HSE06": 3.56, "DD-PBE0": 3.24, "r²SCAN": 2.81, "PBEsol": 2.08}, "principal_values_in_HSE06_MHz": [10.1, -0.77, -0.48], "axis_of_b_in_HSE06": "0.55 0.70 -0.45", "quadrupole_coupling_eQVzz/h_MHz": {"HSE06": -6.33, "DD-PBE0": -6.28, "r²SCAN": -5.8, "PBEsol": -5.37}, "η_in_HSE06": 0.13}, {"nucleus": "¹⁷⁷Hf", "count": 1, "place_Å": "0.40 2.39 -2.99", "from_the_nearest_atom_with_the_most_spin_Å": 3.85, "neighbours": "7 O at 2.02 to 2.30 Å", "spin_on_each_atom": {"HSE06": -0.019, "DD-PBE0": -0.019, "r²SCAN": -0.02, "PBEsol": -0.013}, "spin_in_its_sphere_in_HSE06": {"s": -0.001, "p": -0.001, "d": -0.018}, "isotropic_a_MHz": {"HSE06": -9.18, "DD-PBE0": -8.9, "r²SCAN": -9.23, "PBEsol": -6.42}, "axial_b_MHz": {"HSE06": -0.34, "DD-PBE0": -0.34, "r²SCAN": -0.38, "PBEsol": -0.25}, "principal_values_in_HSE06_MHz": [-9.86, -9.14, -8.53]}, {"nucleus": "¹⁷O", "count": 1, "place_Å": "1.61 -0.89 0.02", "from_the_nearest_atom_with_the_most_spin_Å": 1.84, "neighbours": "1 Co at 1.84 Å and 2 Hf at 2.11 to 2.15 Å", "spin_on_each_atom": {"HSE06": 0.023, "DD-PBE0": 0.033, "r²SCAN": 0.063, "PBEsol": 0.108}, "spin_in_its_sphere_in_HSE06": {"s": 0.001, "p": 0.018}, "isotropic_a_MHz": {"HSE06": -3.16, "DD-PBE0": -3.07, "r²SCAN": -3.57, "PBEsol": -2.37}, "core's_part_of_a_in_HSE06_MHz": 1.12, "axial_b_MHz": {"HSE06": 4.02, "DD-PBE0": 3.91, "r²SCAN": 3.42, "PBEsol": 3.86}, "principal_values_in_HSE06_MHz": [-9.66, 4.88, -4.72], "axis_of_b_in_HSE06": "1.00 0.01 0.05", "quadrupole_coupling_eQVzz/h_MHz": {"HSE06": -7.41, "DD-PBE0": -7.28, "r²SCAN": -6.74, "PBEsol": -6.05}, "η_in_HSE06": 0.42}], "agreement_between_methods": {"about": "Each is against HSE06. The overlap is 1 − Σ|s − s′|/Σ(|s| + |s′|) over all atoms, and is 1 where their spins are the same. The counts and the mean are over the shells above that have a principal value of 5 MHz or more in HSE06, and the mean is of the changes' sizes, in the principal value whose axis lies nearest to that of HSE06's largest. DD-PBE0 has nearly HSE06's share of exact exchange in this host, so their agreement is little test.", "DD-PBE0": {"overlap_of_the_atoms'_spins": 0.98, "shells_with_the_same_sign_of_a": "8 of 8", "same_strongest_shell": true, "mean_change_in_the_largest_principal_value_percent": 3}, "r²SCAN": {"overlap_of_the_atoms'_spins": 0.9, "shells_with_the_same_sign_of_a": "8 of 8", "same_strongest_shell": true, "mean_change_in_the_largest_principal_value_percent": 14}, "PBEsol": {"overlap_of_the_atoms'_spins": 0.82, "shells_with_the_same_sign_of_a": "7 of 8", "same_strongest_shell": true, "mean_change_in_the_largest_principal_value_percent": 55}}, "host_crystal": {"space_group": "P2_1/c", "primitive_cell_Å": ["5.1136 0.0000 -0.0068", "0.0000 5.1816 0.0000", "-0.8647 0.0000 5.2237"], "supercell_matrix": [[-1, 2, -1], [1, 2, 1], [2, -1, -1]], "nearest_image_Å": 12.4}, "run_times": ["a rough start in PBEsol or PBEsol+U, an HSE06 relaxation, and the couplings in HSE06 and then in the three other methods, in VASP (144 atoms): 18,967 s on 16 vCPUs (Intel Xeon).", "a rough start in PBEsol or PBEsol+U and an HSE06 relaxation of the other state, in VASP (144 atoms): 23,433 s on 16 vCPUs (AMD EPYC)."]}